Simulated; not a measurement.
{"series": "Grain boundaries in MgO (rock salt): symmetric tilt about [1-10]", "what_changes": "the tilt angle, which is 0° on (001)", "about": "These values are gathered from the members' own records, and the series may have further members that aren't given here. A pair of members is compared in the methods that have both. The methods disagree on it if two put it in opposite orders, each by more than any stated margin, and it's otherwise too close to tell if one is within that margin. Signs are counted likewise. A percentage is null where the mean size is within the margin. Agreement between methods doesn't show that they're right.", "quantities": [{"quantity": "the boundary's energy, in J/m²", "methods_and_checks": [{"for": ["17.9°, Σ83 (119)[1-10] symmetric tilt boundary", "22.8°, Σ51 (117)[1-10] symmetric tilt boundary", "26.5°, Σ19 (116)[1-10] symmetric tilt boundary", "31.6°, Σ27 (115)[1-10] symmetric tilt boundary", "38.9°, Σ9 (114)[1-10] symmetric tilt boundary", "50.5°, Σ11 (113)[1-10] symmetric tilt boundary", "59.0°, Σ33 (225)[1-10] symmetric tilt boundary", "62.4°, Σ67 (337)[1-10] symmetric tilt boundary", "70.5°, Σ3 (112)[1-10] symmetric tilt boundary", "80.6°, Σ43 (335)[1-10] symmetric tilt boundary", "86.6°, Σ17 (223)[1-10] symmetric tilt boundary", "90.6°, Σ99 (557)[1-10] symmetric tilt boundary", "93.4°, Σ17 (334)[1-10] symmetric tilt boundary", "109.5°, Σ3 (111)[1-10] symmetric tilt boundary", "129.5°, Σ11 (332)[1-10] symmetric tilt boundary", "134.0°, Σ59 (553)[1-10] symmetric tilt boundary", "141.1°, Σ9 (221)[1-10] symmetric tilt boundary", "153.5°, Σ19 (331)[1-10] symmetric tilt boundary", "159.9°, Σ33 (441)[1-10] symmetric tilt boundary", "168.5°, Σ99 (771)[1-10] symmetric tilt boundary"], "about": "DFT at 0 K in the DFT code, on the lowest form that a search with potentials found, but for any that was set aside. r²SCAN relaxed it, and HSE06 and PBEsol are single points, scaled to their own bulk volumes. The boundary has the crystal's own composition. The parted faces keep the boundary's repeat, or a small multiple of it, with no larger reconstruction, and may keep part of the boundary. A larger repeat or a further search may find a weaker cut. Too few measurements could be compared to pass or fail our energies of oxides' boundaries. The mean error of r²SCAN was 0.83 J/m² for 2 loosely measured polycrystals, MgO and Al₂O₃ (45% of their size). Two or three ordered boundaries stood for each."}, {"for": ["163.9°, Σ51 (551)[1-10] symmetric tilt boundary"], "about": "DFT at 0 K in the DFT code, on the lowest form that a search with potentials found, but for any that was set aside. r²SCAN relaxed it, and HSE06 and PBEsol are single points, scaled to their own bulk volumes. The boundary has the crystal's own composition. The parted faces keep the boundary's repeat, with no larger reconstruction, and may keep part of the boundary. A larger repeat or a further search may find a weaker cut. Too few measurements could be compared to pass or fail our energies of oxides' boundaries. The mean error of r²SCAN was 0.83 J/m² for 2 loosely measured polycrystals, MgO and Al₂O₃ (45% of their size). Two or three ordered boundaries stood for each."}], "members": [{"member": "17.9°, Σ83 (119)[1-10] symmetric tilt boundary", "r²SCAN": 2.058, "HSE06": 1.968, "PBEsol": 1.939}, {"member": "22.8°, Σ51 (117)[1-10] symmetric tilt boundary", "r²SCAN": 2.053, "HSE06": 1.939, "PBEsol": 1.938}, {"member": "26.5°, Σ19 (116)[1-10] symmetric tilt boundary", "r²SCAN": 2.28, "HSE06": 2.174, "PBEsol": 2.151}, {"member": "31.6°, Σ27 (115)[1-10] symmetric tilt boundary", "r²SCAN": 2.255, "HSE06": 2.126, "PBEsol": 2.131}, {"member": "38.9°, Σ9 (114)[1-10] symmetric tilt boundary", "r²SCAN": 2.398, "HSE06": 2.268, "PBEsol": 2.267}, {"member": "50.5°, Σ11 (113)[1-10] symmetric tilt boundary", "r²SCAN": 2.734, "HSE06": 2.636, "PBEsol": 2.577}, {"member": "59.0°, Σ33 (225)[1-10] symmetric tilt boundary", "r²SCAN": 2.585, "HSE06": 2.47, "PBEsol": 2.448}, {"member": "62.4°, Σ67 (337)[1-10] symmetric tilt boundary", "r²SCAN": 2.585, "HSE06": 2.502, "PBEsol": 2.431}, {"member": "70.5°, Σ3 (112)[1-10] symmetric tilt boundary", "note": "On average its cut runs about 2 Å to one side of the boundary's plane, so one face may keep most or all of the boundary.", "r²SCAN": 2.216, "HSE06": 2.153, "PBEsol": 2.084}, {"member": "80.6°, Σ43 (335)[1-10] symmetric tilt boundary", "r²SCAN": 2.504, "HSE06": 2.446, "PBEsol": 2.348}, {"member": "86.6°, Σ17 (223)[1-10] symmetric tilt boundary", "r²SCAN": 2.396, "HSE06": 2.343, "PBEsol": 2.241}, {"member": "90.6°, Σ99 (557)[1-10] symmetric tilt boundary", "r²SCAN": 2.384, "HSE06": 2.334, "PBEsol": 2.23}, {"member": "93.4°, Σ17 (334)[1-10] symmetric tilt boundary", "r²SCAN": 2.31, "HSE06": 2.263, "PBEsol": 2.158}, {"member": "109.5°, Σ3 (111)[1-10] symmetric tilt boundary", "r²SCAN": 0.692, "HSE06": 0.685, "PBEsol": 0.661}, {"member": "129.5°, Σ11 (332)[1-10] symmetric tilt boundary", "r²SCAN": 2.304, "HSE06": 2.25, "PBEsol": 2.158}, {"member": "134.0°, Σ59 (553)[1-10] symmetric tilt boundary", "r²SCAN": 2.402, "HSE06": 2.344, "PBEsol": 2.253}, {"member": "141.1°, Σ9 (221)[1-10] symmetric tilt boundary", "r²SCAN": 2.302, "HSE06": 2.241, "PBEsol": 2.165}, {"member": "153.5°, Σ19 (331)[1-10] symmetric tilt boundary", "r²SCAN": 2.281, "HSE06": 2.236, "PBEsol": 2.135}, {"member": "159.9°, Σ33 (441)[1-10] symmetric tilt boundary", "r²SCAN": 2.248, "HSE06": 2.216, "PBEsol": 2.094}, {"member": "163.9°, Σ51 (551)[1-10] symmetric tilt boundary", "note": "Few or none of the search's random starts led straight to this form, so a lower one may well exist.", "r²SCAN": 1.924, "HSE06": 1.891, "PBEsol": 1.8}, {"member": "168.5°, Σ99 (771)[1-10] symmetric tilt boundary", "note": "Few or none of the search's random starts led straight to this form, so a lower one may well exist. A lower candidate was set aside, since its grains had distorted to their middles or its relaxation hadn't ended. With all its atoms free, the cleaved cell's thin grains or its second boundary changed, and r²SCAN's work of separation was 1.17 J/m². So the half of it around that boundary was held, which can leave the work a few per cent high. The grains are distorted even in their middles (an atom's neighbours lie up to 0.16 Å from their places), so the two boundaries interact. ", "r²SCAN": 1.755, "HSE06": 1.735, "PBEsol": 1.63}], "agreement": {"margin": 0.02, "all methods": {"on_each_member's_sign": {"agree": 21, "disagree": 0}, "on_each_pair's_order": {"agree": 184, "disagree": 5, "too_close_to_tell": 21}}, "HSE06 against r²SCAN": {"on_each_member's_sign": {"agree": 21, "disagree": 0}, "on_each_pair's_order": {"agree": 190, "disagree": 2, "too_close_to_tell": 18}, "mean_difference": -0.0689, "mean_absolute_difference_as_percent_of_the_mean_size": 3.1, "mean_absolute_difference_in_changes_between_members_as_percent_of_their_mean_size": 10.7}, "PBEsol against r²SCAN": {"on_each_member's_sign": {"agree": 21, "disagree": 0}, "on_each_pair's_order": {"agree": 191, "disagree": 0, "too_close_to_tell": 19}, "mean_difference": -0.135, "mean_absolute_difference_as_percent_of_the_mean_size": 6.1, "mean_absolute_difference_in_changes_between_members_as_percent_of_their_mean_size": 6.5}}}, {"quantity": "the work of separation, in J/m²", "methods_and_checks": [{"for": ["17.9°, Σ83 (119)[1-10] symmetric tilt boundary", "22.8°, Σ51 (117)[1-10] symmetric tilt boundary", "26.5°, Σ19 (116)[1-10] symmetric tilt boundary", "31.6°, Σ27 (115)[1-10] symmetric tilt boundary", "38.9°, Σ9 (114)[1-10] symmetric tilt boundary", "50.5°, Σ11 (113)[1-10] symmetric tilt boundary", "59.0°, Σ33 (225)[1-10] symmetric tilt boundary", "62.4°, Σ67 (337)[1-10] symmetric tilt boundary", "70.5°, Σ3 (112)[1-10] symmetric tilt boundary", "80.6°, Σ43 (335)[1-10] symmetric tilt boundary", "86.6°, Σ17 (223)[1-10] symmetric tilt boundary", "90.6°, Σ99 (557)[1-10] symmetric tilt boundary", "93.4°, Σ17 (334)[1-10] symmetric tilt boundary", "109.5°, Σ3 (111)[1-10] symmetric tilt boundary", "129.5°, Σ11 (332)[1-10] symmetric tilt boundary", "134.0°, Σ59 (553)[1-10] symmetric tilt boundary", "141.1°, Σ9 (221)[1-10] symmetric tilt boundary", "153.5°, Σ19 (331)[1-10] symmetric tilt boundary", "159.9°, Σ33 (441)[1-10] symmetric tilt boundary", "168.5°, Σ99 (771)[1-10] symmetric tilt boundary"], "about": "DFT at 0 K in the DFT code, on the lowest form that a search with potentials found, but for any that was set aside. r²SCAN relaxed it, and HSE06 and PBEsol are single points, scaled to their own bulk volumes. The boundary has the crystal's own composition. The parted faces keep the boundary's repeat, or a small multiple of it, with no larger reconstruction, and may keep part of the boundary. A larger repeat or a further search may find a weaker cut. Too few measurements could be compared to pass or fail our energies of oxides' boundaries. The mean error of r²SCAN was 0.83 J/m² for 2 loosely measured polycrystals, MgO and Al₂O₃ (45% of their size). Two or three ordered boundaries stood for each."}, {"for": ["163.9°, Σ51 (551)[1-10] symmetric tilt boundary"], "about": "DFT at 0 K in the DFT code, on the lowest form that a search with potentials found, but for any that was set aside. r²SCAN relaxed it, and HSE06 and PBEsol are single points, scaled to their own bulk volumes. The boundary has the crystal's own composition. The parted faces keep the boundary's repeat, with no larger reconstruction, and may keep part of the boundary. A larger repeat or a further search may find a weaker cut. Too few measurements could be compared to pass or fail our energies of oxides' boundaries. The mean error of r²SCAN was 0.83 J/m² for 2 loosely measured polycrystals, MgO and Al₂O₃ (45% of their size). Two or three ordered boundaries stood for each."}], "members": [{"member": "17.9°, Σ83 (119)[1-10] symmetric tilt boundary", "r²SCAN": 0.99, "HSE06": 0.84, "PBEsol": 0.91}, {"member": "22.8°, Σ51 (117)[1-10] symmetric tilt boundary", "r²SCAN": 1.08, "HSE06": 0.95, "PBEsol": 0.99}, {"member": "26.5°, Σ19 (116)[1-10] symmetric tilt boundary", "r²SCAN": 1.17, "HSE06": 1.03, "PBEsol": 1.08}, {"member": "31.6°, Σ27 (115)[1-10] symmetric tilt boundary", "r²SCAN": 1.24, "HSE06": 1.11, "PBEsol": 1.15}, {"member": "38.9°, Σ9 (114)[1-10] symmetric tilt boundary", "r²SCAN": 1.56, "HSE06": 1.42, "PBEsol": 1.44}, {"member": "50.5°, Σ11 (113)[1-10] symmetric tilt boundary", "r²SCAN": 1.72, "HSE06": 1.54, "PBEsol": 1.6}, {"member": "59.0°, Σ33 (225)[1-10] symmetric tilt boundary", "r²SCAN": 1.71, "HSE06": 1.53, "PBEsol": 1.58}, {"member": "62.4°, Σ67 (337)[1-10] symmetric tilt boundary", "r²SCAN": 1.9, "HSE06": 1.69, "PBEsol": 1.77}, {"member": "70.5°, Σ3 (112)[1-10] symmetric tilt boundary", "note": "On average its cut runs about 2 Å to one side of the boundary's plane, so one face may keep most or all of the boundary.", "r²SCAN": 2.17, "HSE06": 1.93, "PBEsol": 2.04}, {"member": "80.6°, Σ43 (335)[1-10] symmetric tilt boundary", "r²SCAN": 2.21, "HSE06": 1.96, "PBEsol": 2.06}, {"member": "86.6°, Σ17 (223)[1-10] symmetric tilt boundary", "r²SCAN": 2.78, "HSE06": 2.53, "PBEsol": 2.62}, {"member": "90.6°, Σ99 (557)[1-10] symmetric tilt boundary", "r²SCAN": 2.72, "HSE06": 2.46, "PBEsol": 2.57}, {"member": "93.4°, Σ17 (334)[1-10] symmetric tilt boundary", "r²SCAN": 2.9, "HSE06": 2.64, "PBEsol": 2.73}, {"member": "109.5°, Σ3 (111)[1-10] symmetric tilt boundary", "r²SCAN": 4.37, "HSE06": 4.07, "PBEsol": 4.09}, {"member": "129.5°, Σ11 (332)[1-10] symmetric tilt boundary", "r²SCAN": 2.47, "HSE06": 2.22, "PBEsol": 2.32}, {"member": "134.0°, Σ59 (553)[1-10] symmetric tilt boundary", "r²SCAN": 2.46, "HSE06": 2.22, "PBEsol": 2.32}, {"member": "141.1°, Σ9 (221)[1-10] symmetric tilt boundary", "r²SCAN": 2.19, "HSE06": 1.95, "PBEsol": 2.05}, {"member": "153.5°, Σ19 (331)[1-10] symmetric tilt boundary", "r²SCAN": 1.84, "HSE06": 1.58, "PBEsol": 1.73}, {"member": "159.9°, Σ33 (441)[1-10] symmetric tilt boundary", "r²SCAN": 2.03, "HSE06": 1.77, "PBEsol": 1.91}, {"member": "163.9°, Σ51 (551)[1-10] symmetric tilt boundary", "note": "Few or none of the search's random starts led straight to this form, so a lower one may well exist.", "r²SCAN": 2.25, "HSE06": 2.0, "PBEsol": 2.12}, {"member": "168.5°, Σ99 (771)[1-10] symmetric tilt boundary", "note": "Few or none of the search's random starts led straight to this form, so a lower one may well exist. A lower candidate was set aside, since its grains had distorted to their middles or its relaxation hadn't ended. With all its atoms free, the cleaved cell's thin grains or its second boundary changed, and r²SCAN's work of separation was 1.17 J/m². So the half of it around that boundary was held, which can leave the work a few per cent high. The grains are distorted even in their middles (an atom's neighbours lie up to 0.16 Å from their places), so the two boundaries interact. ", "r²SCAN": 2.26, "HSE06": 2.01, "PBEsol": 2.14}], "agreement": {"margin": 0.04, "all methods": {"on_each_member's_sign": {"agree": 21, "disagree": 0}, "on_each_pair's_order": {"agree": 201, "disagree": 0, "too_close_to_tell": 9}}, "HSE06 against r²SCAN": {"on_each_member's_sign": {"agree": 21, "disagree": 0}, "on_each_pair's_order": {"agree": 202, "disagree": 0, "too_close_to_tell": 8}, "mean_difference": -0.218, "mean_absolute_difference_as_percent_of_the_mean_size": 10.4, "mean_absolute_difference_in_changes_between_members_as_percent_of_their_mean_size": 7.0}, "PBEsol against r²SCAN": {"on_each_member's_sign": {"agree": 21, "disagree": 0}, "on_each_pair's_order": {"agree": 202, "disagree": 0, "too_close_to_tell": 8}, "mean_difference": -0.133, "mean_absolute_difference_as_percent_of_the_mean_size": 6.4, "mean_absolute_difference_in_changes_between_members_as_percent_of_their_mean_size": 4.9}}}, {"quantity": "the excess volume, in Å³/Å²", "methods_and_checks": [{"for": ["17.9°, Σ83 (119)[1-10] symmetric tilt boundary", "22.8°, Σ51 (117)[1-10] symmetric tilt boundary", "26.5°, Σ19 (116)[1-10] symmetric tilt boundary", "31.6°, Σ27 (115)[1-10] symmetric tilt boundary", "38.9°, Σ9 (114)[1-10] symmetric tilt boundary", "50.5°, Σ11 (113)[1-10] symmetric tilt boundary", "59.0°, Σ33 (225)[1-10] symmetric tilt boundary", "62.4°, Σ67 (337)[1-10] symmetric tilt boundary", "70.5°, Σ3 (112)[1-10] symmetric tilt boundary", "80.6°, Σ43 (335)[1-10] symmetric tilt boundary", "86.6°, Σ17 (223)[1-10] symmetric tilt boundary", "90.6°, Σ99 (557)[1-10] symmetric tilt boundary", "93.4°, Σ17 (334)[1-10] symmetric tilt boundary", "109.5°, Σ3 (111)[1-10] symmetric tilt boundary", "129.5°, Σ11 (332)[1-10] symmetric tilt boundary", "134.0°, Σ59 (553)[1-10] symmetric tilt boundary", "141.1°, Σ9 (221)[1-10] symmetric tilt boundary", "153.5°, Σ19 (331)[1-10] symmetric tilt boundary", "159.9°, Σ33 (441)[1-10] symmetric tilt boundary", "168.5°, Σ99 (771)[1-10] symmetric tilt boundary"], "about": "DFT at 0 K in the DFT code, on the lowest form that a search with potentials found, but for any that was set aside. r²SCAN relaxed it, and HSE06 and PBEsol are single points, scaled to their own bulk volumes. The boundary has the crystal's own composition. The parted faces keep the boundary's repeat, or a small multiple of it, with no larger reconstruction, and may keep part of the boundary. A larger repeat or a further search may find a weaker cut. Too few measurements could be compared to pass or fail our energies of oxides' boundaries. The mean error of r²SCAN was 0.83 J/m² for 2 loosely measured polycrystals, MgO and Al₂O₃ (45% of their size). Two or three ordered boundaries stood for each."}, {"for": ["163.9°, Σ51 (551)[1-10] symmetric tilt boundary"], "about": "DFT at 0 K in the DFT code, on the lowest form that a search with potentials found, but for any that was set aside. r²SCAN relaxed it, and HSE06 and PBEsol are single points, scaled to their own bulk volumes. The boundary has the crystal's own composition. The parted faces keep the boundary's repeat, with no larger reconstruction, and may keep part of the boundary. A larger repeat or a further search may find a weaker cut. Too few measurements could be compared to pass or fail our energies of oxides' boundaries. The mean error of r²SCAN was 0.83 J/m² for 2 loosely measured polycrystals, MgO and Al₂O₃ (45% of their size). Two or three ordered boundaries stood for each."}], "members": [{"member": "17.9°, Σ83 (119)[1-10] symmetric tilt boundary", "r²SCAN": 1.07}, {"member": "22.8°, Σ51 (117)[1-10] symmetric tilt boundary", "r²SCAN": 1.3}, {"member": "26.5°, Σ19 (116)[1-10] symmetric tilt boundary", "r²SCAN": 1.16}, {"member": "31.6°, Σ27 (115)[1-10] symmetric tilt boundary", "r²SCAN": 1.39}, {"member": "38.9°, Σ9 (114)[1-10] symmetric tilt boundary", "r²SCAN": 1.32}, {"member": "50.5°, Σ11 (113)[1-10] symmetric tilt boundary", "r²SCAN": 1.11}, {"member": "59.0°, Σ33 (225)[1-10] symmetric tilt boundary", "r²SCAN": 1.08}, {"member": "62.4°, Σ67 (337)[1-10] symmetric tilt boundary", "r²SCAN": 0.96}, {"member": "70.5°, Σ3 (112)[1-10] symmetric tilt boundary", "note": "On average its cut runs about 2 Å to one side of the boundary's plane, so one face may keep most or all of the boundary.", "r²SCAN": 0.71}, {"member": "80.6°, Σ43 (335)[1-10] symmetric tilt boundary", "r²SCAN": 0.58}, {"member": "86.6°, Σ17 (223)[1-10] symmetric tilt boundary", "r²SCAN": 0.49}, {"member": "90.6°, Σ99 (557)[1-10] symmetric tilt boundary", "r²SCAN": 0.44}, {"member": "93.4°, Σ17 (334)[1-10] symmetric tilt boundary", "r²SCAN": 0.4}, {"member": "109.5°, Σ3 (111)[1-10] symmetric tilt boundary", "r²SCAN": 0.12}, {"member": "129.5°, Σ11 (332)[1-10] symmetric tilt boundary", "r²SCAN": 0.47}, {"member": "134.0°, Σ59 (553)[1-10] symmetric tilt boundary", "r²SCAN": 0.52}, {"member": "141.1°, Σ9 (221)[1-10] symmetric tilt boundary", "r²SCAN": 0.59}, {"member": "153.5°, Σ19 (331)[1-10] symmetric tilt boundary", "r²SCAN": 0.46}, {"member": "159.9°, Σ33 (441)[1-10] symmetric tilt boundary", "r²SCAN": 0.26}, {"member": "163.9°, Σ51 (551)[1-10] symmetric tilt boundary", "note": "Few or none of the search's random starts led straight to this form, so a lower one may well exist.", "r²SCAN": 0.32}, {"member": "168.5°, Σ99 (771)[1-10] symmetric tilt boundary", "note": "Few or none of the search's random starts led straight to this form, so a lower one may well exist. A lower candidate was set aside, since its grains had distorted to their middles or its relaxation hadn't ended. With all its atoms free, the cleaved cell's thin grains or its second boundary changed, and r²SCAN's work of separation was 1.17 J/m². So the half of it around that boundary was held, which can leave the work a few per cent high. The grains are distorted even in their middles (an atom's neighbours lie up to 0.16 Å from their places), so the two boundaries interact. ", "r²SCAN": 0.07}]}]}